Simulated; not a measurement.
{"formula": "GdInI6", "space_group": "C2", "property": "band gap", "method": {"name": "HSE06, without phonons or spin–orbit coupling, but for the values that name the coupling", "program": "dft", "known_error": "In our tests on 31 oxides and halides of Zn, Cd, Ga, In, Ge, Sn or Sb, HSE06's gap was nearly always narrower than the measured one, by 0.55 eV on average."}, "notes": ["The least direct gap is taken within one spin.", "HSE06's band edges were sought on its k-mesh, at points where the ground state's bands lie at or near their edges, and where its own levels pointed to a narrower gap. So a place that symmetry doesn't fix is usually taken from those bands, and is only rough.", "That is with the moments along c, and is only an estimate, since a magnet's band edges may be other states in the two methods.", "Coordinates of k are in the reciprocal axes of the conventional cell.", "The remaining notes are on the crystal's structure and ground state.", "r²SCAN+rVV10 can choose the wrong magnetic order, or give one to a crystal that really has none."], "caution": "The crystal's structure or ground state is in some doubt; see the notes after the results.", "structure": {"cell": {"a": 7.409, "b": 12.842, "c": 7.354, "beta": 109.27}, "sites": [["Gd", "2a", 0, 0, 0], ["In", "2a", 0, 0.6673, 0], ["I", "4c", 0.2396, 0.8282, 0.2528], ["I", "4c", 0.2396, 0.6671, 0.7536], ["I", "4c", 0.2433, 0.5077, 0.2501]], "relaxed_in": "r²SCAN+rVV10", "starting_structure": "a calculated one from the Open Quantum Materials Database"}, "values": {"band_gap_eV": 2.35, "gap_type": "indirect", "valence_top_at": "zone-boundary point k = (0, 1, 0)", "conduction_bottom_at": "near k = (0.33, 1, −0.42)", "least_direct_gap_eV": 2.45, "least_direct_gap_at": "Γ", "band_gap_with_spin_orbit_eV": 2.1}, "ground_state": {"method": "r²SCAN+rVV10", "program": "dft", "energy_above_hull_meV_per_atom": 16, "band_gap_eV": 1.79, "band_gap_with_spin_orbit_eV": 1.54, "magnetic_order": "ferromagnetic", "kind_of_order_is_decided_in_this_method": false}, "notes_on_the_results": {"notes": ["Both edges belong to the majority spin.", "The gap with spin–orbit coupling is HSE06's, less the 0.25 eV that the coupling takes from the gap in r²SCAN+rVV10 on this structure.", "The remaining notes are on the crystal's structure and ground state.", "The magnetic order is undecided, since the lowest states are too close to rank with confidence. The spins lie 7.4 Å or more apart and hardly couple, so they would be paramagnetic at all but the lowest temperatures.", "The gap depends on the order: in r²SCAN+rVV10 and on the same k-points, another state, with opposed spins and no net moment, has a gap that is 0.06 eV wider."]}, "run_times": {"this_property": ["HSE06 single point with band energies (8 atoms, 3×3×3 k-mesh, bands at 7 k-points, spin-polarised): 72 s on 16 vCPUs (Intel Xeon)."]}}